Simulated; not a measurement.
{"formula": "CsBF4", "space_group": "Pnma", "property": "self-trapping of a carrier as a small polaron", "of": {"carrier": "electron"}, "method": {"name": "r²SCAN supercell at one k-point, searched from several distortions in PBEsol, with the carrier's self-interaction avoided by taking its energy from an orbital of the distorted, neutral cell and its forces from a run with a twentieth of it", "program": "VASP 6.6.1, with our DFT code for the permittivities", "known_error": "In 34 cases in oxides and halides, of which only three were free holes, it agreed with measurement on whether a carrier traps itself."}, "notes": ["A starting distortion around a single atom was calculated for Cs, and for no other element.", "Only a few of the crystal's bonds and sites were distorted, so a trap elsewhere isn't ruled out.", "The remaining notes are on the crystal's structure and ground state.", "The gap of a halide in r²SCAN is typically 25 to 35% too narrow, by our tests."], "caution": "The crystal's structure or ground state is in some doubt; see the notes after the results.", "structure": {"cell": {"a": 9.73, "b": 5.702, "c": 7.653}, "sites": [["Cs", "4c", 0.1967, 0.25, 0.1559], ["B", "4c", 0.0406, 0.25, 0.7047], ["F", "4c", 0.1237, 0.25, 0.556], ["F", "4c", 0.4013, 0.25, 0.8405], ["F", "8d", 0.0693, 0.0494, 0.806]], "relaxed_in": "r²SCAN", "starting_structure": "a measured one from the Crystallography Open Database"}, "values": {"trapping_energy_eV": 0.0}, "ground_state": {"method": "r²SCAN", "program": "our DFT code", "energy_above_hull_meV_per_atom": 0, "magnetic_order": "none"}, "notes_on_the_results": {"notes": ["The supercell has 48 atoms, and its images lie 9.5 Å apart. In that cell, at one mean-value k-point, away from Γ, VASP relaxed one starting distortion with PBEsol, in which it never bound the electron, and then that one with r²SCAN. In r²SCAN, at that k-point, the undistorted cell's lowest empty orbital is 55% on F, 36% on Cs and 9% on B, counting only what lies within spheres about the atoms, which would miss much of it if it is s-like.", "No self-trapped electron was found. From the likeliest starting structure it spread too far to count as localised in both functionals, even when the forces that it exerts on the atoms were artificially increased. So the trapping energy is given as 0. A large polaron, wider than the cell, isn't ruled out.", "The remaining notes are on the crystal's structure and ground state.", "Learned potentials relaxed some other structures of this formula and put them higher, and DFT didn't calculate them, so one may still be lower."]}, "run_times": {"this_property": ["Our DFT code, r²SCAN single point (24 atoms, 24 k-points): 24 s on 4 vCPUs (Intel Xeon).", "Our DFT code, r²SCAN DFPT Γ-point phonons, permittivity and Born charges with their ground state (24 atoms, 24 k-points, further k-points of its own for the field's response): 32 s on 16 vCPUs (AMD EPYC).", "pydefect, finite-size charge corrections: 2 s on 4 vCPUs (AMD EPYC)."]}}